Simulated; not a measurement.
{"formula": "KCaF3", "space_group": "Pnma", "property": "point defect", "of": {"defect": "Fe on Ca's site"}, "method": {"name": "r²SCAN supercell at one k-point, searched from several starting structures in PBEsol, corrected for its size, and set against HSE06's band edges", "program": "VASP 6.6.1, with our DFT code for the band edges and the permittivity, and pydefect 0.10.1 for the correction", "known_error": "Twenty-nine levels of Ti to Cu, nearly all in tetrahedral semiconductors, were 0.2 eV from measured ones on average, but both in gaps of over 3.5 eV were 0.8 too high; formation energies were 0.5 eV off for Schottky and Frenkel pairs, nearly all in halides, and a like calculation of neutral oxygen vacancies was 0.8 eV off."}, "notes": ["Charges from +4 to −2 were calculated, in a supercell of 80 atoms whose images lie 12.2 Å apart. There, at one mean-value k-point, away from Γ, VASP relaxed 36 defect structures with PBEsol, and then, with r²SCAN, the best at each charge that the defect held. A relaxation stops, often at its first step in the second functional, once it is predicted to gain under 4 meV more in the first or 8 meV in the second, and that gain is counted. One that runs out of steps may have up to 50 meV left. The size correction (after Kumagai and Oba) uses a static permittivity of 7.2 to 10.0 by axis.", "An electron that might trap itself beside it wasn't sought. Only the nearest neighbours are listed, so longer bonds may be left out.", "The remaining notes are on the crystal's structure and ground state.", "The gap of a halide in r²SCAN is typically 25 to 35% too narrow, by our tests."], "caution": "Some of these results are doubtful; see the notes after them.", "structure": {"cell": {"a": 6.227, "b": 8.697, "c": 6.113}, "sites": [["K", "4c", 0.0422, 0.25, 0.4891], ["Ca", "4a", 0, 0, 0], ["F", "4c", 0.4719, 0.25, 0.5831], ["F", "8d", 0.2096, 0.5443, 0.708]], "relaxed_in": "r²SCAN", "starting_structure": "a calculated one from the Materials Project"}, "values": {"stable_charges": null, "transition_levels": null, "formation_energy_with_fermi_level_at_valence_band_top_eV": null, "formation_energy_with_fermi_level_in_mid_gap_eV": null}, "ground_state": {"method": "r²SCAN", "program": "our DFT code", "energy_above_hull_meV_per_atom": 1, "magnetic_order": "none"}, "notes_on_the_results": {"notes": ["The band edges are HSE06's, by our DFT code, 9.0 eV apart. Aligned by the mean electrostatic potential, HSE06's valence-band top lies 1.04 eV below r²SCAN's, and its conduction-band bottom 0.26 eV above r²SCAN's, whose gap is 7.66 eV with the supercell's settings. Unless it is said below, a deep level stays put while those edges move, so its depth changes by that edge's shift.", "The defect's levels aren't settled, since at a charge of +4, +3, +2 and −1 a run didn't finish or didn't settle.", "The study goes on without counting those runs of the defect, so none of the numbers below is settled. That leaves no calculated state at a charge of +4 and +3, though one there may be stable. It may lie far lower, so any formation energy below may be far too high, and any charge beyond those that were calculated is a guess. As the Fermi level rises through the gap, the defect's charge goes from +1 to 0, then −1. (+1/0) lies 5.09 eV above the valence-band top and 3.88 eV below the conduction-band bottom. (0/−1) lies 8.61 eV above the valence-band top and 0.35 eV below the conduction-band bottom.", "At a charge of 0, with four unpaired electrons and 95% of the atoms' spin on one Fe, it has 6 F at 2.10 Å, where Ca had 6 F at 2.24 Å. At a charge of −1, with three unpaired electrons and 95% of the atoms' spin on one Fe, it has 4 F at 1.95 to 2.29 Å, where Ca had 6 F at 2.24 Å (of which 2 F are now 2.88 to 3.01 Å away), and lies 0.8 Å off the site. At a charge of +1, with five unpaired electrons and 88% of the atoms' spin on one Fe, it has 6 F at 1.95 Å, where Ca had 6 F at 2.24 Å.", "Formation energy, not settled: −0.22 eV with the Fermi level in mid-gap (−4.70 eV at the valence-band top and 0.03 eV at the conduction-band bottom), under the conditions of growth that favour the defect most, with chemical potentials, counted from the elements at 0 K, of 0.00 eV for Fe and −4.92 eV for Ca, in equilibrium with elemental Fe, solid CaF₂ from the Materials Project, solid KF from the Materials Project and solid K₃FeF₆ (structure by analogy). Where the energy is below zero, the defect would form until it had moved the Fermi level. These energies put the crystal 1 meV per atom above its competing phases of other formulas, which is within the functional's error, so it is taken as level with them, which narrows the chemical potentials' range or fixes them.", "At a charge of 0 the defect can capture a hole from the valence-band top, which frees 5.09 eV. Its luminescence isn't settled, since its levels aren't, so these numbers are only for information. The atoms then move, by 2.9 amu^½ Å in mass-weighted distance, and give 1.79 eV to phonons, so the emission peaks at 3.30 eV. Of that relaxation, 0.64 eV is the correction for the cell's size, mostly for the ions' polarisation beyond it. The motion and its forces are only those within the cell. By the forces that set off that motion, the phonons' mean energy is 52 meV, and so the Huang–Rhys factor is 35. That makes the band 0.72 eV wide at half its height in the cold, and 0.82 eV at 300 K. The two states' parabolas cross 1.5 eV up, which is the classical barrier to capture without light. Any error in HSE06's gap passes into these energies.", "At a charge of +4, +3, +2, −1 and −2 at least one starting structure didn't settle, or rearranged the whole cell, and is left out. Where Fe has a partly filled d or f shell, its levels are less sure, since r²SCAN misplaces such a shell.", "The remaining notes are on the crystal's structure and ground state.", "Learned potentials relaxed some other structures of this formula and put them higher, and DFT didn't calculate them, so one may still be lower."]}, "run_times": {"this_property": ["Our DFT code, r²SCAN single point (20 atoms, 36 k-points): 8 s on 4 vCPUs (AMD EPYC).", "Our DFT code, HSE06 single point with band energies (20 atoms, 3×3×3 k-mesh, bands at 2 k-points): 80 s on 16 vCPUs (AMD EPYC).", "Our DFT code, r²SCAN single point with band energies (20 atoms, 64 k-points, bands at 4 k-points): 18 s on 4 vCPUs (AMD EPYC).", "Our DFT code, r²SCAN DFPT Γ-point phonons, permittivity and Born charges with their ground state (20 atoms, 36 k-points, further k-points of its own for the field's response): 34 s on 16 vCPUs (AMD EPYC).", "pydefect, finite-size charge corrections, 26 runs: 2 to 3 s each on 4 vCPUs, summing to 60 s.", "Its runs, timed or not, include those on the perfect crystal, and any on an element, but not those behind its hull of competing phases."]}}